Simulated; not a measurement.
{"formula": "Ca2HfS4", "space_group": "Pbam", "property": "band gap", "method": {"name": "HSE06, without phonons or spin–orbit coupling, but for the values that name the coupling", "program": "dft", "known_error": "In our tests on 150 semiconductors to which it gave 1 to 4 eV, HSE06 missed the measured gap by 0.3 eV on average, and was up to about 1 eV too narrow in ionic ones."}, "notes": ["The change that spin–orbit coupling makes to the gap is from HSE06 made self-consistent with it."], "caution": "The crystal's structure or ground state is in some doubt; see the notes after the results.", "structure": {"cell": {"a": 6.993, "b": 11.729, "c": 3.864}, "sites": [["Ca", "4g", 0.0939, 0.3171, 0], ["Hf", "2b", 0, 0, 0.5], ["S", "4g", 0.2357, 0.0458, 0], ["S", "4h", 0.1208, 0.7979, 0.5]], "relaxed_in": "r²SCAN", "starting_structure": "a calculated one from the Alexandria database"}, "values": {"band_gap_eV": 2.35, "gap_type": "direct", "valence_top_at": "Γ", "conduction_bottom_at": "Γ", "least_direct_gap_eV": 2.35, "band_gap_with_spin_orbit_eV": 2.34, "least_direct_gap_with_spin_orbit_eV": 2.34}, "ground_state": {"method": "r²SCAN", "program": "dft", "energy_above_hull_meV_per_atom": 24, "band_gap_eV": 1.79, "band_gap_with_spin_orbit_eV": 1.78, "magnetic_order": "none"}, "notes_on_the_results": {"notes": ["The remaining notes are on the crystal's structure and ground state.", "Another structure of this formula, one built by analogy with a form of Sc₂HfS₄, in space group Cmmm, lies 20 meV per atom below the crystal."]}, "run_times": {"this_property": ["HSE06 single point with band energies (14 atoms, 30 k-points, bands at 3 k-points): 17 s on 16 vCPUs (AMD EPYC).", "HSE06 single point (14 atoms, 18 k-points): 10 s on 16 vCPUs (AMD EPYC).", "HSE06+SOC single point (14 atoms, 18 k-points): 48 s on 16 vCPUs (AMD EPYC).", "Together these used 20 vCPU-minutes."]}}